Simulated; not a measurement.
{"formula": "Cu2AlSe2S", "space_group": "Cc", "property": "band gap", "method": {"name": "HSE06, without phonons or spin–orbit coupling", "program": "dft", "known_error": "In our tests HSE06 closed several narrow gaps, of up to 0.3 eV, and an optical one of 0.75 eV. A zero can also be false where the real crystal has a lower symmetry."}, "notes": ["The calculation keeps the crystal's symmetry, so it could miss a gap that needs orbitals or charges to order, or atoms to pair."], "structure": {"cell": {"a": 6.703, "b": 11.546, "c": 6.661, "beta": 110.46}, "sites": [["Cu", "4a", 0, 0.0747, 0], ["Cu", "4a", 0.0199, 0.2401, 0.5213], ["Al", "4a", 0.0379, 0.4143, 0.026], ["Se", "4a", 0.3925, 0.0833, 0.139], ["Se", "4a", 0.3975, 0.2539, 0.6406], ["S", "4a", 0.3954, 0.4174, 0.1402]], "relaxed_in": "r²SCAN", "starting_structure": "a calculated one from the Open Quantum Materials Database"}, "values": {"band_gap_eV": 0.0}, "ground_state": {"method": "r²SCAN", "program": "dft", "energy_above_hull_meV_per_atom": 16, "band_gap_eV": 0.0, "magnetic_order": "none"}, "run_times": {"this_property": ["HSE06 single point with band energies (12 atoms, 4×4×4 k-mesh, bands at 6 k-points): 64 s on 16 vCPUs (AMD EPYC).", "HSE06 single point (12 atoms, 4×4×4 k-mesh): 39 s on 16 vCPUs (AMD EPYC).", "Together these used 27 vCPU-minutes."]}}